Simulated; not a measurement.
{"formula": "La2ZrS5", "space_group": "Pnma", "property": "relaxed structure and ground state", "method": {"name": "rVV10", "program": "VASP 6.6.1", "in_general": "The crystal is relaxed with density functional theory in VASP, a plane-wave PAW code, using rVV10, a nonlocal van der Waals functional, with spin. DFT starts from a learned potential's guess (PET-MAD or PET-OMat) where that lies near the starting structure, and from the starting structure too where the guess goes far. A few collinear magnetic orders are tried wherever a moment survives, and the relaxation keeps the starting symmetry unless such an order lowers it. All this is at 0 K, for perfectly ordered crystals, without zero-point energy, spin–orbit coupling or a Hubbard U. VASP gives the energies, forces and stresses, and our own optimiser moves the atoms and the cell, with the stress corrected for the finite cutoff."}, "structure": {"cell": {"a": 11.652, "b": 8.277, "c": 7.493}, "sites": [["La", "8d", 0.1723, 0.0015, 0.0551], ["Zr", "4c", 0.0097, 0.25, 0.5729], ["S", "4c", 0.0045, 0.25, 0.9434], ["S", "4c", 0.1907, 0.25, 0.3579], ["S", "4c", 0.2929, 0.25, 0.8383], ["S", "8d", 0.0754, 0.5342, 0.6756]], "relaxed_in": "rVV10", "starting_structure": "a measured one from the Crystallography Open Database", "before_relaxation": {"space_group": "Pnma", "cell": {"a": 11.478, "b": 8.201, "c": 7.38}, "sites": [["La", "8d", 0.1712, 0.0018, 0.0584], ["Zr", "4c", 0.01, 0.25, 0.5709], ["S", "4c", 0.0044, 0.25, 0.9423], ["S", "4c", 0.1931, 0.25, 0.3594], ["S", "4c", 0.2915, 0.25, 0.84], ["S", "8d", 0.0736, 0.5347, 0.6777]]}}, "values": {"volume_Å3_per_atom": 22.58, "density_g_per_cm3": 4.87, "formation_energy_eV_per_atom": -2.103, "band_gap_eV": 1.13, "least_direct_gap_eV": 1.13, "magnetic_order": "none"}, "measured": ["Measured at 100 K: a = 11.478 Å, b = 8.201 Å and c = 7.380 Å (Raw and Ibers, Acta Crystallographica E, 2011; COD 2232987). The relaxed volume is 4.0% larger. In the measured cell, the relaxed fractional coordinates put every atom within 0.03 Å of its measured place."], "notes_on_the_results": {"notes": ["Relaxed La₂ZrS₅: space group Pnma, 32 atoms in the primitive cell, 22.58 Å³ per atom, 4.87 g/cm³", "Neighbours: La has 9 S (8 at 2.93 to 3.09 and 1 at 3.53 Å). Zr has 7 S at 2.59 to 2.78 Å. S1 has 1 Zr at 2.78 Å and 4 La (2 at 2.93 and 2 at 2.96 Å). S2 has 1 Zr at 2.65 Å and 4 La (2 at 3.01 and 2 at 3.07 Å). S3 has 1 Zr at 2.61 Å and 4 La (2 at 2.97 and 2 at 3.00 Å). S4 has 2 Zr at 2.59 and 2.76 Å (106° apart) and 3 La (1 at 3.07, 1 at 3.09 and 1 at 3.53 Å).", "Formation energy: −2.103 eV per atom, from double hcp La (space group P6_3/mmc), hcp Zr (space group P6_3/mmc) and orthorhombic S₈ (space group Fddd).", "Magnetism: no moments survive from a start with parallel spins.", "Band gap (rVV10): 1.13 eV, direct, at Γ."]}, "run_times": {"this_calculation": ["The learned potential PET-MAD, first guess at the structure, which DFT may not use (32 atoms): 15 s on 4 vCPUs (AMD EPYC).", "VASP, rVV10 single point, 2 runs (32 atoms): 5.8 min (8 k-points, spin-polarised, light settings) and 6.8 min (36 k-points) on 32 vCPUs.", "The learned potential PET-OMat, finite-difference Hessian to precondition DFT's relaxation (32 atoms): 12 s on 4 vCPUs (AMD EPYC).", "VASP, rVV10 relaxation (32 atoms, 8 k-points, 6 steps): 14 min on 32 vCPUs (Intel Xeon).", "VASP, rVV10 single point with band energies (32 atoms, 18 k-points, bands at 48 k-points): 18 min on 32 vCPUs (Intel Xeon).", "Together these used 23 vCPU-hours."]}}